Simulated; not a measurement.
{"material": "amorphous SiO₂/largely crystalline HfO₂ with an oxide layer of Ca, at 3.6×10¹⁴ cations/cm²", "family": "thinner and thicker dipole layers between amorphous silica and largely crystalline hafnia", "design": {"dopant": "Ca", "codopant": null, "share": 50, "cations": 4}, "added_cations_1e14_per_cm2": {"Ca": 3.63}, "method": "Learned potentials made this structure. NEP89 quenched the two films, and PET-MAD relaxed them, and then, with every mass set to 25 u, melted the middle of the stack at 5000 K, held it at 3200 K for 4.5 ps, cooled it to 1400 K in 9 ps and then to 100 K, and relaxed it. r²SCAN at 500 eV (PAW, Γ point, dipole correction) then relaxed it for up to 12 steps, towards 0.12 eV/Å. Atoms tagged 0 stayed where the potentials put them, and those tagged 2 moved as one body. The undoped stacks' and crystalline oxides' values were calculated beforehand in the DFT code, with the same PAW files. A threshold shift is the vacuum step of a blank, which is the same stack with a layer of HfO₂, less this stack's. The blank's layer has as many cations as this one. What HSE06 adds to the blank is taken from a blank with eight. No cell was tested for whether bonds still join the silica to the hafnia.", "check_against_measurements": "At this dose the method failed its check. With La, Al and Y, mean shifts from the blank were 0.165 V off, where predicting no shift gives 0.166, though the three came out in the measured order. From the stack with no layer, which wasn't the check's zero, they were 0.05 V off. The measured values were interpolated or scaled from other doses, and the other elements and quantities are unchecked at this one. No measured shift was compared for Ca.", "limits": "There is no silicon channel, gate metal or fixed charge, and the layer was put at the interface by hand. The potentials have no explicit long-range electrostatics. PET-MAD's energies favour large dipoles more than r²SCAN's do, so it probably exaggerates differences between layers. The slab's free faces can set its gap. The melt's height is fixed by an assumed volume for each oxide, which the added thickness mostly repeats.", "note": "This is one small glass. Its step scatters from glass to glass by 0.6 to 1.2 V, depending on the layer, so only the mean of many is a prediction. A state's shares are as the DFT code divides it among the atoms, and another division would give other shares.", "zero_of_the_shifts": "The blank only adds HfO₂ to HfO₂, which should shift nothing, yet its vacuum step lies 0.21 ± 0.05 V from that of the stack with no layer, for an unknown cause. So the zero of these shifts is unsure by about that much, and those from the blank were mostly more negative than the measured ones.", "threshold_shift_of_all_cells_V": {"mean": -0.455, "standard_error": 0.08, "cells": 128, "mean_from_the_stack_with_no_layer": -0.241}, "r2SCAN": {"vacuum_step_hafnia_less_silica_eV": -0.084, "slab_gap_eV": 3.826, "highest_filled_state_shares": {"O": 0.95, "Si": 0.0, "Hf": 0.05, "Ca": 0.0}, "lowest_empty_state_shares": {"O": 0.64, "Si": 0.16, "Hf": 0.14, "Ca": 0.06}, "threshold_shift_V": -1.758, "largest_force_left_eV_per_angstrom": 0.467, "dopants": {"Ca": {"effective_coordination_number": 4.59, "oxygen_bond_angstrom": 2.337, "share_of_its_oxygens_on_Si": 0.35, "share_of_its_oxygens_on_Hf": 0.76}}, "Si_O_Si_bridges": 40, "oxygens_on_one_Si": 16, "O_O_bonds": 0}, "structure_from_the_learned_potentials": {"cell_angstrom": [10.5, 10.5, 28.0], "elements": "O Si O Si O O O Si Si Si Si O O O O O O O Si O O O O O O O O Si Si O O O Si Si Si Si O O O O O Si O Si Si O O Si O O O Si Si Si O O Si O O O O O O O O O O Si Si O O Si O O O Hf Hf O O O O Hf Hf O O Hf O O O Hf Hf O Hf O O O O O O Hf Hf Hf O Hf Hf O O O O O O O O O Hf Hf Hf O O O O Hf Hf O O O Hf O O Hf O Hf Hf O Hf O O O O Hf O O O O Ca O Ca O O Ca O Ca", "tags": "00011100100010000111001100100010110000110000111000011111110011111011111012211122112222122111112111222211121111111112222122222211112121212212222211111111", "positions_angstrom": [[5.39, 8.342, 6.048], [2.246, 3.444, 6.131], [2.34, 6.485, 8.115], [3.648, 8.961, 11.108], [9.524, 3.813, 13.333], [7.954, 0.328, 15.744], [1.194, 2.421, 5.414], [0.856, 8.887, 6.63], [8.942, 4.077, 9.708], [4.861, 2.137, 6.746], [2.404, 6.354, 6.486], [0.125, 1.775, 7.739], [9.651, 9.224, 10.592], [1.341, 10.381, 6.192], [5.27, 7.155, 8.363], [6.27, 3.005, 6.758], [5.158, 4.375, 8.606], [2.952, 4.124, 9.983], [2.172, 1.021, 11.18], [6.909, 7.998, 15.532], [3.773, 2.955, 5.839], [7.704, 4.504, 8.642], [0.591, 9.272, 16.36], [8.619, 6.056, 13.631], [3.962, 6.274, 6.118], [1.108, 8.76, 8.227], [2.603, 8.313, 10.096], [6.443, 4.4, 7.611], [5.823, 9.786, 6.661], [7.312, 9.922, 6.072], [7.455, 0.121, 10.426], [1.628, 7.661, 5.891], [8.545, 4.886, 12.511], [8.047, 1.393, 11.218], [0.986, 2.712, 8.719], [5.941, 8.342, 9.219], [6.418, 5.698, 6.618], [5.719, 9.681, 8.29], [3.573, 0.166, 10.948], [10.09, 9.182, 13.351], [4.353, 1.982, 8.297], [0.433, 1.247, 6.235], [5.031, 0.62, 6.188], [8.786, 10.09, 6.625], [10.142, 9.962, 11.982], [5.172, 8.573, 10.62], [3.578, 8.8, 12.707], [1.553, 7.498, 9.129], [9.752, 8.802, 6.362], [9.444, 0.815, 5.773], [1.853, 4.984, 5.796], [5.949, 3.153, 12.198], [2.072, 5.22, 10.898], [6.039, 6.608, 15.488], [1.201, 10.334, 11.728], [2.351, 2.066, 12.372], [6.848, 0.84, 16.842], [5.137, 2.974, 10.789], [0.121, 3.906, 9.366], [8.699, 10.322, 8.24], [7.541, 8.185, 9.431], [8.956, 5.125, 10.95], [6.853, 1.759, 12.258], [1.055, 6.334, 10.162], [1.62, 1.705, 9.828], [2.088, 3.343, 7.73], [1.142, 4.462, 11.962], [8.392, 9.556, 9.628], [4.292, 3.312, 9.42], [8.451, 2.617, 10.258], [9.326, 0.889, 12.052], [5.295, 6.881, 6.761], [7.148, 5.462, 15.879], [7.67, 0.529, 22.582], [7.342, 9.279, 20.769], [4.571, 5.505, 18.373], [3.286, 6.21, 13.759], [0.932, 7.886, 18.626], [10.111, 0.534, 22.531], [4.814, 9.285, 20.573], [5.775, 1.905, 16.204], [9.51, 1.71, 15.475], [0.98, 4.029, 21.058], [2.42, 4.028, 22.584], [4.861, 7.533, 22.531], [8.816, 5.779, 22.158], [0.478, 1.403, 14.237], [7.67, 4.029, 22.586], [2.093, 2.279, 20.77], [6.73, 3.686, 16.984], [9.116, 4.9, 15.318], [10.008, 1.374, 17.345], [10.45, 9.577, 18.302], [2.692, 4.294, 14.418], [2.42, 0.528, 22.584], [6.985, 4.368, 12.352], [5.144, 6.912, 16.814], [5.981, 10.218, 17.621], [7.342, 2.28, 20.77], [3.565, 5.778, 22.159], [3.566, 9.277, 22.158], [6.23, 4.03, 21.059], [4.84, 4.282, 16.526], [1.299, 7.359, 16.652], [4.069, 2.631, 15.25], [2.092, 9.279, 20.769], [2.598, 5.953, 17.257], [2.671, 2.4, 16.704], [10.167, 6.484, 16.056], [6.111, 4.255, 18.835], [8.701, 4.239, 17.576], [0.62, 3.764, 18.8], [8.071, 3.081, 15.385], [1.18, 0.48, 19.025], [1.114, 3.241, 13.516], [0.979, 0.529, 21.058], [8.816, 2.279, 22.159], [10.111, 4.034, 22.528], [10.065, 2.286, 20.574], [3.273, 4.007, 18.752], [7.671, 7.529, 22.583], [0.98, 7.529, 21.056], [8.816, 9.279, 22.158], [2.42, 7.527, 22.582], [10.064, 9.288, 20.572], [10.064, 5.788, 20.572], [6.694, 8.377, 17.589], [3.66, 0.803, 14.662], [3.154, 6.037, 11.812], [1.85, 4.083, 17.299], [2.092, 5.777, 20.769], [9.382, 2.735, 18.619], [6.23, 7.529, 21.058], [7.495, 1.86, 17.967], [6.229, 0.528, 21.057], [5.183, 6.327, 14.169], [7.343, 5.778, 20.772], [10.111, 7.534, 22.528], [6.027, 7.271, 19.02], [3.565, 2.278, 22.16], [4.815, 2.285, 20.575], [4.86, 4.033, 22.53], [4.861, 0.53, 22.53], [4.814, 5.788, 20.574], [3.247, 1.698, 18.814], [8.599, 8.848, 17.758], [1.857, 9.866, 14.221], [0.281, 3.68, 15.646], [2.236, 7.487, 14.836], [9.06, 8.478, 15.161], [4.992, 2.947, 13.449], [4.895, 0.38, 12.957]]}, "structure_after_r2SCAN": {"cell_angstrom": [10.5, 10.5, 28.0], "elements": "O Si O Si O O O Si Si Si Si O O O O O O O Si O O O O O O O O Si Si O O O Si Si Si Si O O O O O Si O Si Si O O Si O O O Si Si Si O O Si O O O O O O O O O O Si Si O O Si O O O Hf Hf O O O O Hf Hf O O Hf O O O Hf Hf O Hf O O O O O O Hf Hf Hf O Hf Hf O O O O O O O O O Hf Hf Hf O O O O Hf Hf O O O Hf O O Hf O Hf Hf O Hf O O O O Hf O O O O Ca O Ca O O Ca O Ca", "tags": "00011100100010000111001100100010110000110000111000011111110011111011111012211122112222122111112111222211121111111112222122222211112121212212222211111111", "positions_angstrom": [[5.39, 8.342, 6.048], [2.246, 3.444, 6.131], [2.34, 6.485, 8.115], [3.644, 8.987, 11.071], [9.485, 3.668, 13.114], [7.466, -0.052, 15.224], [1.194, 2.421, 5.414], [0.856, 8.887, 6.63], [8.936, 4.054, 9.684], [4.861, 2.137, 6.746], [2.404, 6.354, 6.486], [0.125, 1.775, 7.739], [9.629, 9.273, 10.597], [1.341, 10.381, 6.192], [5.27, 7.155, 8.363], [6.27, 3.005, 6.758], [5.158, 4.375, 8.606], [2.904, 4.088, 9.952], [2.196, 1.021, 11.171], [6.727, 7.642, 15.16], [3.773, 2.955, 5.839], [7.704, 4.504, 8.642], [0.526, 8.954, 16.127], [8.554, 5.9, 13.572], [3.962, 6.274, 6.118], [1.108, 8.76, 8.227], [2.605, 8.33, 10.059], [6.443, 4.4, 7.611], [5.823, 9.786, 6.661], [7.312, 9.922, 6.072], [7.412, 0.111, 10.4], [1.628, 7.661, 5.891], [8.489, 4.794, 12.413], [7.941, 1.396, 11.205], [0.986, 2.712, 8.719], [5.941, 8.342, 9.219], [6.418, 5.698, 6.618], [5.719, 9.681, 8.29], [3.562, 0.161, 10.907], [9.914, 9.27, 13.362], [4.353, 1.982, 8.297], [0.433, 1.247, 6.235], [5.031, 0.62, 6.188], [8.786, 10.09, 6.625], [10.105, 10.021, 11.98], [5.191, 8.596, 10.623], [3.574, 8.793, 12.651], [1.553, 7.498, 9.129], [9.752, 8.802, 6.362], [9.444, 0.815, 5.773], [1.853, 4.984, 5.796], [5.845, 3.1, 12.149], [2.184, 5.297, 10.858], [5.873, 6.235, 15.189], [1.163, 10.356, 11.718], [2.301, 2.153, 12.282], [6.633, 0.499, 16.539], [5.096, 2.906, 10.725], [0.121, 3.906, 9.366], [8.699, 10.322, 8.24], [7.543, 8.18, 9.419], [8.962, 5.128, 10.892], [6.737, 1.691, 12.249], [1.053, 6.337, 10.16], [1.602, 1.672, 9.801], [2.088, 3.343, 7.73], [1.445, 4.762, 12.235], [8.375, 9.56, 9.619], [4.267, 3.303, 9.393], [8.438, 2.587, 10.243], [9.179, 0.89, 12.128], [5.295, 6.881, 6.761], [6.995, 5.126, 15.693], [7.337, 0.269, 22.26], [7.009, 9.019, 20.447], [4.391, 5.254, 18.079], [3.07, 5.806, 13.526], [0.667, 7.596, 18.383], [9.778, 0.274, 22.209], [4.48, 9.026, 20.25], [5.613, 1.657, 16.014], [9.136, 1.147, 14.788], [0.646, 3.769, 20.736], [2.086, 3.768, 22.262], [4.527, 7.274, 22.209], [8.482, 5.519, 21.836], [0.494, 1.257, 14.016], [7.337, 3.769, 22.264], [1.759, 2.019, 20.448], [6.597, 3.34, 16.819], [9.007, 4.538, 15.271], [9.726, 0.871, 16.587], [10.141, 9.234, 17.963], [2.553, 4.034, 14.564], [2.087, 0.268, 22.262], [6.959, 4.267, 12.192], [4.964, 6.631, 16.481], [5.696, 9.877, 17.24], [7.009, 2.021, 20.448], [3.231, 5.519, 21.837], [3.232, 9.018, 21.835], [5.896, 3.771, 20.737], [4.709, 3.995, 16.308], [1.168, 7.066, 16.43], [3.962, 2.372, 15.031], [1.759, 9.019, 20.447], [2.512, 5.754, 17.08], [2.544, 2.049, 16.441], [10.02, 6.188, 15.927], [5.937, 3.96, 18.578], [8.603, 3.77, 17.278], [0.522, 3.397, 18.373], [7.968, 2.701, 15.06], [0.516, 0.425, 18.673], [0.994, 3.123, 13.501], [0.645, 0.269, 20.736], [8.483, 2.02, 21.837], [9.778, 3.775, 22.206], [9.732, 2.026, 20.252], [3.123, 3.726, 18.455], [7.337, 7.269, 22.261], [0.646, 7.27, 20.734], [8.482, 9.019, 21.836], [2.086, 7.268, 22.26], [9.73, 9.028, 20.25], [9.73, 5.528, 20.25], [6.431, 8.052, 17.227], [3.745, 0.525, 14.403], [3.385, 6.125, 11.561], [1.815, 3.834, 16.905], [1.759, 5.518, 20.447], [9.488, 2.146, 18.125], [5.896, 7.269, 20.736], [7.408, 1.403, 17.674], [5.896, 0.269, 20.735], [4.989, 5.94, 13.9], [7.009, 5.518, 20.45], [9.778, 7.274, 22.206], [5.76, 7.005, 18.695], [3.232, 2.018, 21.838], [4.481, 2.025, 20.253], [4.527, 3.773, 22.208], [4.527, 0.271, 22.208], [4.48, 5.528, 20.252], [2.987, 1.496, 18.554], [8.349, 8.557, 17.368], [1.892, 9.69, 14.127], [0.218, 3.499, 15.455], [2.091, 7.144, 14.569], [8.927, 7.983, 14.835], [4.865, 3.112, 13.378], [5.289, -0.317, 13.208]]}, "run_times": ["melt and quench of 2 cells with the learned potential PET-MAD, 64 runs (152 atoms): 1,801 to 5,402 s each on 4 vCPUs (AMD EPYC, Intel Xeon).", "r²SCAN relaxation, 128 runs (152 atoms): 85 to 883 s each on 16 vCPUs (AMD EPYC, Intel Xeon).", "HSE06 single point, 4 runs (152 atoms): 352 to 643 s each on 16 vCPUs (AMD EPYC, Intel Xeon)."]}